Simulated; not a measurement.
{"material": "amorphous SiO₂/largely crystalline HfO₂ with an oxide layer of 75% Nb and 25% Sr", "family": "dipole layers between amorphous silica and largely crystalline hafnia", "design": {"dopant": "Sr", "codopant": "Nb", "share": 75}, "added_cations_1e14_per_cm2": {"Nb": 5.44, "Sr": 1.81}, "method": "Learned potentials made this structure. NEP89 quenched the two films, and PET-MAD relaxed them, and then, with every mass set to 25 u, melted the middle of the stack at 5000 K, held it at 3200 K for 4.5 ps, cooled it to 1400 K in 9 ps and then to 100 K, and relaxed it. r²SCAN at 500 eV (PAW, Γ point, dipole correction) then relaxed it for up to 12 steps, towards 0.12 eV/Å. Atoms tagged 0 stayed where the potentials put them, and those tagged 2 moved as one body. The undoped stacks' and crystalline oxides' values were calculated beforehand in the DFT code, with the same PAW files. A threshold shift is the vacuum step of a blank, which is the same stack with a layer of HfO₂, less this stack's.", "check_against_measurements": "This method missed its check: for six elements, differences between mean shifts were 0.32 V off, where 0.25 was allowed and predicting no change gives 0.44. That supports a large change's direction, and not its size. The other quantities are unchecked. No measured shift was compared for Nb. Measured with Sr alone, in other stacks: the most negative of five caps of unknown dose (Kirsch et al., Applied Physics Letters, 2008), whose shifts were 0.25 to 0.6 V in size (Sivasubramani et al., VLSI Symposium 2007).", "limits": "There is no silicon channel, gate metal or fixed charge, and the layer was put at the interface by hand. The potentials have no explicit long-range electrostatics. PET-MAD's energies favour large dipoles more than r²SCAN's do, so it probably exaggerates differences between layers. The slab's free faces can set its gap. The melt's height is fixed by an assumed volume for each oxide, which the added thickness mostly repeats.", "note": "This is one small glass. Its step scatters from glass to glass by 0.6 to 1.2 V, depending on the layer, so only the mean of many is a prediction. A state's shares are as the DFT code divides it among the atoms, and another division would give other shares.", "zero_of_the_shifts": "The blank only adds HfO₂ to HfO₂, which should shift nothing, yet its vacuum step lies 0.26 ± 0.05 V from that of the stack with no layer, for an unknown cause. So the zero of these shifts is unsure by about that much, and those from the blank were mostly more negative than the measured ones.", "threshold_shift_of_all_cells_V": {"mean": -0.516, "standard_error": 0.071, "cells": 128, "mean_from_the_stack_with_no_layer": -0.252}, "r2SCAN": {"vacuum_step_hafnia_less_silica_eV": -0.485, "slab_gap_eV": 3.585, "highest_filled_state_shares": {"O": 0.95, "Si": 0.0, "Hf": 0.04, "Nb": 0.0, "Sr": 0.0}, "lowest_empty_state_shares": {"O": 0.31, "Si": 0.0, "Hf": 0.05, "Nb": 0.64, "Sr": 0.0}, "threshold_shift_V": -1.442, "largest_force_left_eV_per_angstrom": 0.063, "dopants": {"Nb": {"effective_coordination_number": 4.62, "oxygen_bond_angstrom": 1.925, "share_of_its_oxygens_on_Si": 0.08, "share_of_its_oxygens_on_Hf": 0.56}, "Sr": {"effective_coordination_number": 4.51, "oxygen_bond_angstrom": 2.524, "share_of_its_oxygens_on_Si": 0.1, "share_of_its_oxygens_on_Hf": 0.4}}, "Si_O_Si_bridges": 47, "oxygens_on_one_Si": 2, "O_O_bonds": 0}, "structure_from_the_learned_potentials": {"cell_angstrom": [10.5, 10.5, 30.0], "elements": "O O O O Si O O Si Si Si O O Si O O O O Si Si O O O O O Si Si O Si O O O O O Si Si Si O Si Si Si Si O O O O O O Si O O O O O O O O O O Si Si Si O O Si O O Si O O O Si O O O O O Hf O O Hf O O O O Hf O O O O O O O Hf O Hf O Hf O O Hf O O Hf Hf Hf Hf O Hf Hf O O Hf O O Hf O O O O O O Hf Hf O Hf O O O O O Hf Hf Hf O O Hf O Hf O O Hf O O O O Nb O O O O Nb O O O O O Nb O Nb O O Sr Sr O Nb Nb O O O", "tags": "1011010000011000100100010110010101111111100011011001010111101110100100012111122221221221111122111222111211122112121221212111211212122222122112221111111111111111111111111", "positions_angstrom": [[2.168, 6.809, 10.575], [8.428, 9.501, 7.575], [1.154, 2.372, 9.86], [1.064, 6.016, 12.83], [6.46, 1.243, 6.098], [8.976, 4.206, 17.022], [7.334, 5.438, 5.815], [0.918, 10.482, 6.613], [5.293, 10.36, 8.343], [8.407, 6.592, 6.274], [3.147, 2.494, 6.182], [9.001, 5.08, 12.566], [7.042, 8.309, 11.364], [2.041, 4.934, 6.152], [6.105, 4.55, 8.065], [6.341, 0.931, 7.691], [5.063, 10.34, 9.918], [0.314, 2.493, 8.425], [7.405, 8.448, 8.27], [1.72, 9.776, 10.255], [0.814, 1.424, 7.335], [8.409, 8.034, 5.443], [5.873, 8.886, 7.882], [4.71, 5.042, 10.447], [0.693, 5.272, 7.019], [5.1, 0.005, 11.522], [3.371, 10.043, 14.816], [3.574, 0.929, 6.227], [9.287, 2.164, 8.818], [5.345, 2.696, 9.685], [3.861, 0.274, 7.702], [3.663, 10.146, 12.066], [2.281, 0.068, 5.715], [0.442, 9.346, 9.354], [2.238, 6.97, 12.193], [0.046, 4.968, 12.096], [8.212, 8.111, 12.477], [0.803, 6.521, 9.758], [8.949, 1.171, 10.04], [7.544, 4.336, 12.758], [2.116, 9.933, 11.807], [7.872, 6.982, 7.766], [10.147, 10.115, 5.664], [5.003, 0.852, 5.428], [6.218, 9.509, 12.09], [10.423, 7.872, 9.753], [0.218, 3.897, 7.684], [6.376, 2.254, 10.846], [1.437, 0.906, 12.25], [9.927, 5.966, 6.248], [1.153, 6.205, 8.247], [5.962, 7.144, 11.146], [7.592, 0.254, 5.438], [1.811, 8.514, 12.563], [3.555, 4.084, 8.192], [7.375, 1.11, 10.259], [3.76, 6.462, 12.533], [7.272, 3.447, 11.426], [0.666, 2.128, 11.416], [6.264, 4.364, 6.433], [5.113, 5.931, 11.756], [9.72, 10.298, 9.761], [0.028, 5.306, 10.499], [4.898, 4.13, 9.106], [9.604, 1.759, 11.4], [6.743, 2.852, 5.984], [3.355, 4.049, 6.566], [0.77, 3.489, 12.309], [0.94, 9.397, 7.817], [4.732, 4.597, 5.878], [8.635, 9.6, 5.966], [7.579, 8.59, 9.873], [4.483, 9.521, 22.756], [1.526, 0.263, 16.671], [8.282, 9.5, 18.998], [5.78, 7.885, 20.336], [9.552, 4.24, 19.097], [7.252, 0.774, 24.516], [1.954, 9.519, 22.55], [0.712, 2.521, 24.138], [7.252, 7.777, 24.528], [10.124, 9.302, 14.794], [7.251, 4.27, 24.522], [4.808, 4.275, 24.564], [4.348, 0.861, 19.252], [4.808, 7.769, 24.567], [4.487, 2.523, 22.751], [8.28, 7.762, 20.914], [8.354, 0.766, 20.894], [8.259, 2.418, 18.952], [3.078, 4.334, 20.88], [4.519, 8.245, 17.083], [5.957, 2.522, 24.145], [9.73, 9.52, 22.759], [7.352, 10.19, 17.162], [3.036, 5.973, 18.976], [6.932, 2.552, 20.432], [4.81, 0.774, 24.567], [7.203, 6.03, 22.567], [5.955, 9.521, 24.148], [0.258, 2.536, 18.861], [3.083, 7.78, 20.84], [9.636, 0.825, 19.191], [0.706, 6.022, 24.141], [1.607, 2.517, 20.469], [1.757, 9.491, 20.429], [0.581, 0.722, 20.641], [3.369, 7.771, 23.036], [5.951, 6.022, 24.148], [8.298, 4.286, 20.819], [0.526, 4.249, 20.679], [8.616, 7.773, 23.049], [3.079, 0.696, 20.918], [7.201, 9.523, 22.563], [6.88, 6.06, 20.433], [4.486, 6.023, 22.748], [10.064, 4.275, 24.569], [9.259, 0.355, 17.151], [2.005, 7.774, 24.514], [3.975, 4.057, 17.354], [9.732, 6.025, 22.755], [1.613, 6.006, 20.448], [6.925, 9.608, 20.474], [3.197, 9.553, 18.929], [3.372, 4.272, 23.033], [9.938, 2.34, 15.231], [5.536, 2.618, 18.814], [1.958, 2.524, 22.55], [5.778, 0.845, 20.758], [2.005, 4.268, 24.507], [4.236, 7.636, 19.001], [3.374, 0.772, 23.033], [8.62, 4.274, 23.048], [10.065, 0.773, 24.567], [9.734, 2.525, 22.755], [0.71, 9.519, 24.14], [0.556, 7.784, 20.687], [8.622, 0.773, 23.045], [2.005, 0.769, 24.504], [5.73, 4.292, 20.637], [9.579, 7.702, 19.237], [1.956, 6.028, 22.554], [10.063, 7.77, 24.572], [7.207, 2.527, 22.561], [5.515, 5.914, 18.767], [0.242, 9.268, 16.655], [4.11, 2.664, 14.982], [3.1, 2.55, 19.167], [8.176, 6.083, 18.928], [6.429, 4.0, 16.227], [8.389, 9.308, 14.043], [8.109, 0.451, 13.677], [7.284, 8.924, 15.584], [4.234, 0.864, 17.128], [6.171, 5.252, 12.818], [7.741, 3.536, 14.118], [8.358, 2.888, 15.83], [5.941, 10.062, 18.633], [4.26, 4.285, 19.236], [9.412, 7.967, 17.185], [6.941, 1.498, 16.372], [7.093, 6.201, 16.773], [1.838, 1.767, 14.789], [0.197, 5.98, 18.922], [3.277, 9.678, 16.519], [5.065, 2.749, 16.476], [0.348, 9.459, 18.8], [5.47, 1.516, 11.96], [1.781, 8.26, 16.586]]}, "structure_after_r2SCAN": {"cell_angstrom": [10.5, 10.5, 30.0], "elements": "O O O O Si O O Si Si Si O O Si O O O O Si Si O O O O O Si Si O Si O O O O O Si Si Si O Si Si Si Si O O O O O O Si O O O O O O O O O O Si Si Si O O Si O O Si O O O Si O O O O O Hf O O Hf O O O O Hf O O O O O O O Hf O Hf O Hf O O Hf O O Hf Hf Hf Hf O Hf Hf O O Hf O O Hf O O O O O O Hf Hf O Hf O O O O O Hf Hf Hf O O Hf O Hf O O Hf O O O O Nb O O O O Nb O O O O O Nb O Nb O O Sr Sr O Nb Nb O O O", "tags": "1011010000011000100100010110010101111111100011011001010111101110100100012111122221221221111122111222111211122112121221212111211212122222122112221111111111111111111111111", "positions_angstrom": [[2.196, 6.768, 10.57], [8.428, 9.501, 7.575], [1.162, 2.37, 9.851], [1.087, 5.993, 12.823], [6.46, 1.243, 6.098], [8.525, 4.106, 17.008], [7.334, 5.438, 5.815], [0.918, 10.482, 6.613], [5.293, 10.36, 8.343], [8.407, 6.592, 6.274], [3.147, 2.494, 6.182], [9.029, 5.012, 12.598], [7.012, 8.273, 11.32], [2.041, 4.934, 6.152], [6.105, 4.55, 8.065], [6.341, 0.931, 7.691], [5.068, 10.334, 9.919], [0.314, 2.493, 8.425], [7.405, 8.448, 8.27], [1.777, 9.766, 10.249], [0.814, 1.424, 7.335], [8.409, 8.034, 5.443], [5.873, 8.886, 7.882], [4.688, 5.021, 10.445], [0.693, 5.272, 7.019], [5.107, 0.007, 11.524], [2.9, 9.886, 14.772], [3.574, 0.929, 6.227], [9.287, 2.164, 8.818], [5.35, 2.689, 9.667], [3.861, 0.274, 7.702], [3.682, 10.147, 12.091], [2.281, 0.068, 5.715], [0.483, 9.346, 9.369], [2.255, 6.95, 12.187], [0.066, 4.945, 12.102], [8.139, 8.016, 12.442], [0.819, 6.509, 9.768], [8.966, 1.167, 10.042], [7.538, 4.331, 12.728], [2.138, 9.92, 11.818], [7.872, 6.982, 7.766], [10.147, 10.115, 5.664], [5.003, 0.852, 5.428], [6.213, 9.48, 12.086], [10.46, 7.874, 9.774], [0.218, 3.897, 7.684], [6.393, 2.25, 10.823], [1.42, 0.875, 12.232], [9.927, 5.966, 6.248], [1.153, 6.205, 8.247], [5.882, 7.175, 11.019], [7.592, 0.254, 5.438], [1.816, 8.488, 12.532], [3.555, 4.084, 8.192], [7.391, 1.099, 10.247], [3.782, 6.465, 12.535], [7.275, 3.464, 11.378], [0.682, 2.114, 11.409], [6.264, 4.364, 6.433], [5.11, 5.952, 11.713], [9.764, 10.307, 9.768], [0.034, 5.298, 10.506], [4.898, 4.13, 9.106], [9.612, 1.771, 11.397], [6.743, 2.852, 5.984], [3.355, 4.049, 6.566], [0.792, 3.469, 12.304], [0.94, 9.397, 7.817], [4.732, 4.597, 5.878], [8.635, 9.6, 5.966], [7.598, 8.608, 9.862], [3.902, 9.388, 22.702], [1.087, 0.093, 16.68], [7.793, 9.358, 18.957], [5.243, 7.766, 20.249], [9.038, 4.11, 19.081], [6.671, 0.641, 24.462], [1.373, 9.386, 22.496], [0.131, 2.388, 24.084], [6.67, 7.644, 24.474], [9.761, 9.172, 14.784], [6.67, 4.137, 24.468], [4.227, 4.142, 24.51], [3.836, 0.732, 19.182], [4.227, 7.636, 24.513], [3.906, 2.39, 22.697], [7.724, 7.622, 20.862], [7.798, 0.638, 20.835], [7.75, 2.288, 18.901], [2.526, 4.179, 20.817], [4.083, 8.096, 17.039], [5.376, 2.388, 24.091], [9.149, 9.387, 22.705], [6.906, 10.067, 17.087], [2.507, 5.803, 18.904], [6.398, 2.406, 20.376], [4.229, 0.64, 24.513], [6.622, 5.897, 22.513], [5.374, 9.388, 24.094], [-0.253, 2.403, 18.824], [2.536, 7.625, 20.768], [9.118, 0.698, 19.158], [0.126, 5.888, 24.087], [1.091, 2.381, 20.41], [1.239, 9.358, 20.372], [0.044, 0.581, 20.599], [2.788, 7.638, 22.982], [5.37, 5.889, 24.094], [7.734, 4.161, 20.767], [-0.016, 4.115, 20.641], [8.035, 7.64, 22.995], [2.53, 0.58, 20.842], [6.62, 9.39, 22.509], [6.341, 5.926, 20.374], [3.905, 5.89, 22.694], [9.483, 4.142, 24.515], [8.8, 0.227, 17.118], [1.424, 7.641, 24.46], [3.544, 3.906, 17.262], [9.151, 5.892, 22.701], [1.08, 5.873, 20.392], [6.397, 9.485, 20.407], [2.717, 9.409, 18.874], [2.791, 4.139, 22.979], [9.593, 2.235, 15.322], [5.038, 2.47, 18.753], [1.377, 2.391, 22.496], [5.222, 0.706, 20.714], [1.424, 4.135, 24.453], [3.71, 7.466, 18.94], [2.793, 0.638, 22.979], [8.039, 4.14, 22.994], [9.484, 0.64, 24.513], [9.153, 2.392, 22.701], [0.129, 9.386, 24.086], [0.014, 7.656, 20.648], [8.041, 0.64, 22.991], [1.424, 0.636, 24.45], [5.172, 4.149, 20.571], [9.046, 7.57, 19.206], [1.375, 5.895, 22.5], [9.482, 7.636, 24.518], [6.626, 2.394, 22.507], [4.997, 5.773, 18.706], [-0.195, 9.109, 16.661], [3.762, 2.495, 14.886], [2.579, 2.422, 19.076], [7.652, 5.958, 18.876], [6.027, 3.863, 16.116], [8.069, 9.287, 13.977], [7.962, 0.46, 13.614], [6.865, 8.905, 15.436], [3.746, 0.742, 17.049], [6.222, 5.328, 12.741], [7.563, 3.522, 14.085], [7.982, 2.774, 15.818], [5.486, 10.001, 18.554], [3.735, 4.135, 19.166], [8.902, 7.849, 17.135], [6.518, 1.375, 16.299], [6.631, 6.08, 16.686], [1.454, 1.656, 14.874], [-0.324, 5.852, 18.878], [2.834, 9.524, 16.481], [4.67, 2.612, 16.399], [-0.141, 9.315, 18.762], [5.497, 1.513, 11.944], [1.337, 8.093, 16.584]]}, "run_times": ["melt and quench of 2 cells with the learned potential PET-MAD, 64 runs (169 atoms): 2,205 to 4,944 s each on 4 vCPUs (AMD EPYC, Intel Xeon).", "r²SCAN relaxation, 128 runs (169 atoms): 111 to 1,099 s each on 16 vCPUs (AMD EPYC, Intel Xeon).", "HSE06 single point, 4 runs (169 atoms): 455 to 618 s each on 16 vCPUs (AMD EPYC)."]}